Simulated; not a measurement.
{"material": "amorphous Zr₅₅Si₃₆Ta₉ oxide", "nominal_atomic_percent": {"O": 67.16, "Si": 11.82, "Ta": 2.96, "Zr": 18.06}, "how_its_cells_were_made": "The learned potential PET-MAD-S 1.6 cooled 6 melts of about 99 atoms (starting temperature 3700 to 4200 K) at 81 to 92 K/ps, with its pressure corrected to DFT's, to 45% of their starting temperature, and then to 300 K in a few ps. VASP, in r²SCAN+rVV10 without spin, then relaxed each glass's atoms and volume at 0 K. Springs kept the hot anions from pairing. So fast a quench leaves more disorder than a real glass has, and the composition may really crystallise or unmix.", "cells": 6, "density": {"method": "The volume that VASP's r²SCAN+rVV10 gave after the learned potential's quench.", "known_error": "It was 4% from the measured density (root mean square) in 45 oxide glasses and dense films.", "g_per_cm3": 4.5}, "thermal_conductivity": {"method": "Calculated by the harmonic theory of Allen and Feldman, in r²SCAN+rVV10 without spin, by our plane-wave PAW DFT code. That relaxed each cell's atoms again at its volume, to 0.003 eV/Å, and found its force constants by perturbation theory, at 500 eV and Γ. They were interpolated to 4×4×4 wavevectors, with the long-ranged forces of the Born charges. A mode's diffusivity sums its couplings to the others by the heat flux, and we gave that sum's delta function a Gaussian's standard deviation of 1.2 to 1.3 meV, which is four spacings of the lower half of the modes. The modes have Bose–Einstein statistics, and the structure is frozen at every temperature. Anharmonicity, the long free paths of sound waves, any electrons' heat and a film's interfaces are left out.", "known_error": "It usually reads low, and it failed its check on films. For about 55 bulk oxide glasses at room temperature, it gave a median 0.8 of the measured value, and 0.65 to 1.1 for eight in ten. About a quarter of those were measured as diffusivities, which we multiplied by our own heat capacities. For 19 oxide and nitride films the median was 0.8 too, but that range was 0.5 to 1.6, and it predicted the changes between one laboratory's films no better than assuming none. In–Zn and In–Ga–Zn oxides read 0.45 to 0.75, and no oxide of Hf or Zr could be checked. Other temperatures are nearly unchecked, and the cold values can be much lower still, as Si₃N₄'s was at 100 K.", "numerical_tests": "In tests on three to fourteen oxide cells each, other k-points, a higher cutoff or HSE06 moved the value at 300 K by under 2%. Twice the atoms moved Al₂O₃'s by 2%, and SiO₂'s by −1 ± 8%. VASP's force constants, with our own sum, agreed within 3% in two cells.", "at_300_k_w_per_m_k": 0.788, "its_standard_error_over_the_cells": 0.02, "by_cell_at_300_k_w_per_m_k": {"1": 0.713, "2": 0.77, "3": 0.798, "4": 0.781, "5": 0.853, "6": 0.81}, "thermal_diffusivity_at_300_k_mm2_per_s": 0.363, "by_temperature_w_per_m_k": {"100 K": 0.397, "150 K": 0.546, "200 K": 0.653, "250 K": 0.73, "300 K": 0.788, "400 K": 0.863, "500 K": 0.908, "600 K": 0.936}}, "minimum_thermal_conductivity": {"method": "Cahill and Pohl's formula, for comparison, with the speeds of sound from Voigt's averages of VASP's r²SCAN+rVV10 elastic constants. For those a learned potential proposed how the ions follow a strain.", "known_error": "For about 75 oxides and nitrides, the value at 300 K was a median 1.0 times the measured one, and 0.7 to 1.6 for eight in ten. Such cells' Young's moduli average about a fifth under the measured ones, so the speeds are probably a tenth low.", "longitudinal_and_transverse_speeds_km_per_s": [5.3, 2.85], "at_300_k_w_per_m_k": 0.97, "at_high_temperature_w_per_m_k": 1.1}, "thermodynamics": {"method": "Our harmonic sums over the same r²SCAN+rVV10 modes of our DFT code, at constant volume.", "known_error": "They weren't checked against measurements. They leave out anharmonicity, expansion, the glass transition and the configurational entropy.", "heat_capacity_j_per_g_k": {"100 K": 0.187, "150 K": 0.289, "200 K": 0.37, "250 K": 0.434, "300 K": 0.483, "400 K": 0.55, "500 K": 0.592, "600 K": 0.619}, "vibrational_entropy_at_300_k_j_per_k_and_mole_of_atoms": 17.4, "zero_point_energy_mev_per_atom": 81.3}, "vibrations": {"method": "Our sums over the same harmonic r²SCAN+rVV10 modes and Allen–Feldman diffusivities of our DFT code, with the cells pooled. A participation ratio is 1 where all atoms share a mode's energy equally.", "known_error": "They weren't checked against measurements. In four cells of various glasses, VASP's wavenumbers agreed within about 5 cm⁻¹ (root mean square). So small a cell describes the lowest band poorly, and overstates a localised mode's participation ratio.", "columns": ["per cent of the modes", "their mean diffusivity in mm²/s", "per cent of the conductivity at 300 K", "their mean participation ratio at Γ", "per cent of the infrared intensity at Γ, by the Born charges of every cell"], "by_wavenumber_per_cm": {"0 to 100": [6.9, 0.703, 19.0, 0.27, 0.6], "100 to 200": [15.9, 0.465, 28.0, 0.38, 3.3], "200 to 300": [16.3, 0.35, 20.1, 0.42, 8.5], "300 to 400": [13.9, 0.268, 11.8, 0.39, 14.5], "400 to 500": [12.2, 0.25, 8.4, 0.33, 15.6], "500 to 600": [10.2, 0.258, 6.1, 0.3, 12.1], "600 to 700": [5.6, 0.27, 2.8, 0.23, 8.8], "700 to 800": [4.5, 0.224, 1.5, 0.17, 7.1], "800 to 900": [4.7, 0.17, 0.9, 0.14, 9.4], "900 to 1000": [5.3, 0.168, 0.8, 0.13, 9.9], "1000 to 1100": [3.6, 0.224, 0.5, 0.1, 8.0], "1100 to 1200": [0.9, 0.141, 0.1, 0.04, 2.1]}}, "dielectric_response": {"method": "Perturbation theory in r²SCAN+rVV10 by our DFT code, on a shifted 2×2×2 mesh, with the ions' part from the harmonic modes at Γ. One soft mode can dominate that part in a cell, so these are medians over every cell.", "known_error": "These weren't themselves checked against measurements. In 356 oxide cells both constants were a median 2% above those of a method in VASP, whose static constant erred by about 25% against measured oxides. That one was 1.6 to 1.8 times too high for five of nine films with much La or Zr, and only 0.4 to 0.6 of the four highest measured constants, those of Nb₂O₅, SrTa₂O₆, LaLuO₃ and a bismuth borate.", "electronic_dielectric_constant": 3.59, "static_dielectric_constant": 13.4, "mean_born_charges_e": {"O": -2.21, "Si": 3.59, "Ta": 5.44, "Zr": 4.93}}, "run_times": ["r²SCAN+rVV10 relaxation, perturbation theory with a field and Allen–Feldman sums in our DFT code, 6 runs (97 to 104 atoms): 456 to 777 s each on 16 vCPUs (AMD EPYC)."]}